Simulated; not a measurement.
{"formula": "C16H14N2OS", "space_group": "P2_1", "property": "effective masses", "method": {"name": "r²SCAN+rVV10 without spin–orbit coupling or phonons, as the bare bands' conductivity masses, averaged over each edge's carriers at 300 K", "program": "The DFT code and BoltzTraP2 26.3.1"}, "notes": ["A carrier's mass is the harmonic mean over directions.", "The distance to the next band is the least at one k-point, among the states within 0.1 eV of the edge.", "A density-of-states mass gives the effective density of states at 300 K, and can lie under the conductivity mass where a band isn't parabolic.", "Values are capped at 50 mₑ. A heavier mass is only rough, and the interpolation's noise can make it far too light."], "caution": "The crystal's structure or ground state is in some doubt; see the notes after the results.", "structure": {"cell": {"a": 7.312, "b": 7.414, "c": 12.336, "beta": 95.22}, "sites": [["C", "2a", -0.007, 0, 0.2573], ["C", "2a", 0.0222, 0.0273, 0.7743], ["C", "2a", 0.0126, 0.8693, 0.4358], ["C", "2a", 0.0912, 0.9042, 0.3389], ["C", "2a", 0.1613, 0.4324, 0.5497], ["C", "2a", 0.165, 0.4854, 0.9667], ["C", "2a", 0.1864, 0.5626, 0.7316], ["C", "2a", 0.222, 0.0715, 0.7931], ["C", "2a", 0.2622, 0.5307, 0.6316], ["C", "2a", 0.2573, 0.6366, 0.9264], ["C", "2a", 0.2839, 0.6648, 0.8188], ["C", "2a", 0.3502, 0.964, 0.726], ["C", "2a", 0.3375, 0.7522, 0.0093], ["C", "2a", 0.4275, 0.798, 0.7903], ["C", "2a", 0.4316, 0.1893, 0.2666], ["C", "2a", 0.5072, 0.0824, 0.6941], ["H", "2a", 0.0571, 0.0339, 0.1843], ["H", "2a", 0.0668, 0.6056, 0.1749], ["H", "2a", 0.0872, 0.7936, 0.5007], ["H", "2a", 0.2198, 0.4064, 0.4736], ["H", "2a", 0.2311, 0.2161, 0.7753], ["H", "2a", 0.2291, 0.8584, 0.3286], ["H", "2a", 0.2609, 0.0647, 0.8811], ["H", "2a", 0.2699, 0.9178, 0.652], ["H", "2a", 0.3122, 0.2717, 0.2804], ["H", "2a", 0.3855, 0.0744, 0.216], ["H", "2a", 0.4528, 0.2034, 0.6523], ["H", "2a", 0.4051, 0.6249, 0.234], ["H", "2a", 0.4077, 0.5128, 0.3606], ["H", "2a", 0.5009, 0.8479, 0.8658], ["O", "2a", 0.0437, 0.4192, 0.2919], ["N", "2a", 0.1014, 0.3601, 1.0051], ["N", "2a", 0.3995, 0.846, 0.0782], ["S", "2a", 0.478, 0.6054, 0.6018]], "relaxed_in": "r²SCAN+rVV10", "starting_structure": "a measured one from the Crystallography Open Database"}, "values": {"electron_mass_mₑ": 21, "electron_masses_by_direction_mₑ": {"at 10° from a": 14, "along b": 20, "at 10° from the normal to the ab plane": "over 50"}, "electron_density_of_states_mass_mₑ": 13, "effective_density_of_conduction_states_at_300_K_per_cm3": 1.1e+21, "conduction_bottom_at": "Γ", "distance_to_the_next_conduction_band_eV": 0.0, "hole_mass_mₑ": 3.4, "hole_masses_by_direction_mₑ": {"along a": 1.4, "along b": 9.8, "normal to the ab plane": 32}, "hole_density_of_states_mass_mₑ": 4.0, "effective_density_of_valence_states_at_300_K_per_cm3": 2e+20, "valence_top_at": "Γ", "distance_to_the_next_valence_band_eV": 0.0}, "ground_state": {"method": "r²SCAN+rVV10", "program": "dft", "energy_above_hull_meV_per_atom": 255, "magnetic_order": "none"}, "notes_on_the_results": {"notes": ["Electrons, whose edge lies at Γ: 13.7 mₑ at 10° from a, 20.3 along b and 51 at 10° from the normal to the ab plane, with a harmonic mean of 21.2. Their density-of-states mass, with all bands and valleys, is 12.7 mₑ. At the edge's own wavevector, the next band lies 0.11 eV higher. Among the states within 0.1 eV of the edge, that vertical distance falls to zero.", "The remaining notes are on the crystal's structure and ground state.", "Its volume ends 8% smaller than in the measured structure from which it began. The calculation leaves out thermal and zero-point expansion.", "In our tests on crystals of molecules, so narrow a gap in r²SCAN+rVV10 was typically 25 to 40% narrower than HSE06's, which may itself be too narrow."], "on_the_method": {"known_error": "We have no test on crystals of molecules or on bands as narrow as its electrons' and holes', whose masses depend strongly on the functional, and whose real carriers often hop as small polarons."}}, "run_times": {"this_property": ["r²SCAN+rVV10 single point with band energies, 6 runs (68 atoms, 18 k-points): from 10 s (bands at 1 k-point) to 3.7 min (bands at 158 k-points) on 16 vCPUs, summing to 8.0 min.", "BoltzTraP2, band interpolation and Boltzmann transport (68 atoms, 4 bands, 209 irreducible k-points): 7 s on 4 vCPUs (AMD EPYC).", "Together these used 2.1 vCPU-hours."]}}